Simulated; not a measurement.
{"formula": "Mn4AuGaC2", "space_group": "P-6m2", "property": "plasma frequency and Fermi velocity", "method": {"name": "r²SCAN", "program": "The DFT code and BoltzTraP2 26.3.1", "known_error": "In our tests on 28 metals, its plasma frequencies missed the measured ones by 13% in the median and were mostly too high, most of all in the magnets Fe and FeSn, at 1.7 and 2.6 times the measured."}, "notes": ["BoltzTraP2 interpolated the bands from 720 irreducible k-points. The sums over the Fermi surface are at 300 K, without spin–orbit coupling. The plasma frequency is Drude's, unscreened. All electrons are taken to have one mean free path λ, which isn't calculated. Correlations that make electrons heavier are left out.", "These are the figures of the magnetic order that is given, and can change much with that order.", "The remaining notes are on the crystal's structure and ground state.", "r²SCAN can give a metal moments that are too large, or that the real one lacks, and can choose the wrong order."], "values": {"plasma_frequency_eV": 1.6, "rms_fermi_velocity_1e5_m_per_s": 2.98, "resistivity_times_mean_free_path_1e-16_ohm_m2": 62.1, "lowest_plasma_frequency_eV": 1.5, "highest_plasma_frequency_eV": 1.78, "resistivity_times_mean_free_path_along_best_axis_1e-16_ohm_m2": 62.0, "resistivity_times_mean_free_path_along_worst_axis_1e-16_ohm_m2": 62.3}, "structure": {"cell": {"a": 2.92, "c": 12.78}, "sites": [["Mn", "2g", 0, 0, 0.3395], ["Mn", "2h", "1/3", "2/3", 0.1736], ["Au", "1a", 0, 0, 0], ["Ga", "1d", "1/3", "2/3", 0.5], ["C", "2i", "2/3", "1/3", 0.2563]], "relaxed_in": "r²SCAN", "starting_structure": "a calculated one from the Open Quantum Materials Database"}, "ground_state": {"method": "r²SCAN", "program": "dft", "energy_above_hull_meV_per_atom": 72, "magnetic_order": "antiferromagnetic"}, "notes_on_the_results": {"notes": ["The plasma frequency is 1.50 eV in the ab plane and 1.78 along c, with a root mean square of 1.60. On their own k-mesh, these sums have 0.13 states per eV and atom at the Fermi level.", "The resistivity times λ is 62.0 × 10⁻¹⁶ Ω m² in the ab plane and 62.3 along c, with a harmonic mean of 62.1."]}, "run_times": {"this_property": ["r²SCAN single point with band energies, 5 runs (8 atoms, 1,156 k-points, spin-polarised): from 17 s (bands at 111 k-points) to 34 s (bands at 320 k-points) on 16 vCPUs (AMD EPYC), summing to 2.1 min.", "BoltzTraP2, band interpolation and Boltzmann transport, 3 runs (8 atoms, 6 bands): from 4 s (111 irreducible k-points) to 6 s (720 irreducible k-points) on 4 vCPUs (AMD EPYC), summing to 14 s.", "Together these used 35 vCPU-minutes."]}}